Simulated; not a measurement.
{"formula": "BaAg3Te3", "space_group": "P6_3/m", "property": "electric field gradients and quadrupole couplings", "method": {"name": "r²SCAN+rVV10", "program": "dft", "known_error": "In our tests on 74 crystals, 83 quadrupole couplings of various elements lay typically 10% from the measured ones, and within 25% four times in five, though small ones can be far off."}, "notes": ["The gradients are for atoms at rest. Vzz is the tensor's principal value of largest size. A coupling is the size of eQVzz/h, for the isotope's tabulated quadrupole moment Q (Stone, IAEA, INDC(NDS)-0833, 2021).", "Spin–orbit coupling is left out, which can move the gradients at and beside Te. In our tests it moved some heavy elements' by next to nothing, and Bi's in Bi₂Se₃ by over half."], "caution": "Some of these results are doubtful; see the notes after them.", "structure": {"cell": {"a": 10.642, "c": 4.638}, "sites": [["Ag", "6h", 0.4301, 0.0428, 0.25], ["Ba", "2c", "1/3", "2/3", 0.25], ["Te", "6h", 0.3812, 0.2791, 0.25]], "relaxed_in": "r²SCAN+rVV10", "starting_structure": "a calculated one from the Alexandria database"}, "values": {"sites": {"Ag": {"Vzz_1e21_V_per_m2": -2.34, "asymmetry": 0.9}, "Ba": {"Vzz_1e21_V_per_m2": -2.78, "asymmetry": 0.0, "Vzz_axis": "along c", "isotope": "137Ba", "quadrupole_coupling_size_MHz": 15.8, "highest_NQR_line_MHz": 7.92}, "Te": {"Vzz_1e21_V_per_m2": -20.2, "asymmetry": 0.82}}}, "ground_state": {"method": "r²SCAN+rVV10", "program": "dft", "energy_above_hull_meV_per_atom": 103, "magnetic_order": "none"}, "notes_on_the_results": {"notes": ["At Ag and Te, a coarser mesh of k-points may change the gradient by up to a quarter, or by 0.04 × 10²¹ V/m² where it is small.", "Where the asymmetry is near 1, Vzz's sign and axis say little."]}, "run_times": {"this_property": ["r²SCAN+rVV10 single point with electric field gradients, 2 runs (14 atoms): 9 s (275 k-points) and 13 s (504 k-points) on 16 vCPUs (AMD EPYC)."]}}